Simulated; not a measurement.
{"formula": "YScNi2Sb2", "space_group": "Pm", "property": "elastic stiffness", "method": {"name": "r²SCAN, from the stresses under strains of about 1% with the atoms relaxed, at 0 K", "program": "dft", "known_error": "In our tests of r²SCAN on semiconductors and insulators without moments, the bulk modulus was typically 6% from the measured one (167 crystals), and the shear modulus 4%, mostly too high (57). The strained cells have tetrahedra with Blöchl's correction."}, "notes": ["The constants are the independent ones, in Voigt's notation, with x along a and y in the plane of a and b.", "The first three moduli are a polycrystal's, as Hill's means of Reuss's and Voigt's bounds, and they give the sound speeds and the Debye temperature. The hydrostatic bulk modulus is a single crystal's, in the limit of zero pressure. The minimum conductivity is Cahill's estimate of what vibrations alone would carry in the same solid fully disordered, at high temperature, and isn't the crystal's.", "An elastically stable crystal can still have unstable vibrations.", "The values leave out spin–orbit coupling."], "caution": "The crystal's structure or ground state is in some doubt; see the notes after the results.", "values": {"bulk_modulus_GPa": 104, "shear_modulus_GPa": 66.7, "young_modulus_GPa": 165, "poisson_ratio": 0.24, "elastically_stable": true, "elastic_constants_GPa": {"C11": 190, "C12": 69.8, "C13": 51.5, "C22": 192, "C23": 51.8, "C33": 209, "C44": 60.2, "C55": 58.5, "C66": 78.8, "C15": -1.4, "C25": 0.5, "C35": -0.4, "C46": -0.2}, "density_g_per_cm3": 6.86, "hydrostatic_bulk_modulus_GPa": 104, "bulk_modulus_bounds_GPa": [104, 104], "shear_modulus_bounds_GPa": [66.1, 67.3], "universal_anisotropy_index": 0.09, "bulk_over_shear_modulus": 1.56, "young_moduli_along_x_y_z_GPa": [159, 161, 188], "linear_compressibilities_along_x_y_z_per_TPa": [3.24, 3.17, 3.2], "longitudinal_sound_speed_km_per_s": 5.3, "transverse_sound_speed_km_per_s": 3.12, "mean_sound_speed_km_per_s": 3.46, "debye_temperature_K": 379, "minimum_lattice_thermal_conductivity_W_per_m_K": 0.87}, "structure": {"cell": {"a": 8.79, "b": 4.386, "c": 13.163, "beta": 109.38}, "sites": [["Y", "1a", 0, 0, 0], ["Y", "1a", 0.2495, 0, 0.5001], ["Y", "1a", 0.5016, 0, 0.002], ["Y", "1b", 0.125, 0.5, 0.7493], ["Sc", "1a", 0.7471, 0, 0.4981], ["Sc", "1b", 0.376, 0.5, 0.2518], ["Sc", "1b", 0.6249, 0.5, 0.7484], ["Sc", "1b", 0.8739, 0.5, 0.2503], ["Ni", "1a", 0.1882, 0, 0.8755], ["Ni", "1a", 0.4413, 0, 0.3727], ["Ni", "1a", 0.6859, 0, 0.8692], ["Ni", "1a", 0.9296, 0, 0.3724], ["Ni", "1b", 0.0656, 0.5, 0.1328], ["Ni", "1b", 0.3236, 0.5, 0.628], ["Ni", "1b", 0.567, 0.5, 0.1334], ["Ni", "1b", 0.8043, 0.5, 0.6202], ["Sb", "1a", 0.125, 0, 0.2515], ["Sb", "1a", 0.382, 0, 0.7503], ["Sb", "1a", 0.6264, 0, 0.2535], ["Sb", "1a", 0.8661, 0, 0.7445], ["Sb", "1b", 0.2527, 0.5, 0.0053], ["Sb", "1b", 0.5043, 0.5, 0.498], ["Sb", "1b", 0.7506, 0.5, 0.0002], ["Sb", "1b", 0.9899, 0.5, 0.4959]], "relaxed_in": "r²SCAN", "starting_structure": "a calculated one from the Open Quantum Materials Database"}, "ground_state": {"method": "r²SCAN", "program": "dft", "energy_above_hull_meV_per_atom": 14, "magnetic_order": "none"}, "notes_on_the_results": {"notes": ["The remaining notes are on the crystal's structure and ground state.", "The ground state's band edges weren't searched for again with spin–orbit coupling, so its gap with that may be too wide.", "Without spin–orbit coupling, a narrow gap in r²SCAN of a compound of Sb, Te, Hg or Tl can be too wide as well as too narrow."]}, "run_times": {"this_property": ["r²SCAN relaxation in a fixed cell for the elastic constants, 8 runs (24 atoms, 288 k-points): from 61 s (3 steps) to 4.7 min (4 steps) on 16 vCPUs, summing to 23 min."]}}